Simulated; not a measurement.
{"formula": "BaSr2Re2O9", "space_group": "R-3m", "property": "magnetic ground state among collinear orders", "method": {"name": "r²SCAN", "program": "dft", "known_error": "On oxides and halides that come out as metals without a U in our tests, it told rightly whether a magnet has a net moment or is an antiferromagnet in 25 of 44, and gave moments to 32 of 38 that have no magnetic order. Its competing phases and elements may have used any of our builds. Put on one zero, their energies agreed within 0.13 meV per atom in nine of ten, but about one magnetic run in fifty ended in another state."}, "notes": ["The moments are spins alone, and a site's is that within a sphere whose radius is about 0.4 of its atom's shortest bond.", "A label such as O2 counts that element's sites, in the structure's order.", "The values with spin–orbit coupling rest on a further run, with no atom moved and the spins started along c. All the others leave it out.", "Without a U, r²SCAN can turn an insulating oxide or halide with moments into a metal.", "r²SCAN can give a metal moments that are too large, or that the real one lacks, and can choose the wrong order."], "caution": "Some of these results are doubtful; see the notes after them.", "values": {"magnetic_order": "antiferromagnetic", "kind_of_order_is_decided_in_this_method": false, "net_moment_μB_per_formula_unit": 0.0, "site_moments_μB": {"Re": [0.24, -0.24], "O2": [0.03, -0.03]}, "with_spin_orbit": {"sizes_of_spin_moments_μB": {"Re": 0.0}}, "without_it_on_the_same_k_points": {"sizes_of_spin_moments_μB": {"Re": 0.24}}, "list_of_orders": [{"order": "spins opposed in none of the Re–Re pairs at 4.06 Å and all at 4.25 Å", "energy_meV_per_magnetic_atom": -2.3}, {"order": "the ground state's order (spins opposed in 1/3 of the Re–Re pairs at 4.06 Å and none at 4.25 Å)", "energy_meV_per_magnetic_atom": -1.8}, {"order": "parallel spins (0.4 μB on Re)", "energy_meV_per_magnetic_atom": 0}, {"order": "no moments", "energy_meV_per_magnetic_atom": 26}]}, "structure": {"cell": {"a": 5.602, "c": 20.121}, "sites": [["Ba", "3a", 0, 0, 0], ["Sr", "6c", 0, 0, 0.2083], ["Re", "6c", 0, 0, 0.3942], ["O", "9e", 0.5, 0, 0], ["O", "18h", 0.1609, 0.8391, 0.5585]], "relaxed_in": "r²SCAN", "starting_structure": "a calculated one, made by putting other elements into a structure from the Materials Project or the Crystallography Open Database and relaxing it with the learned potential PET-OMat"}, "ground_state": {"method": "r²SCAN", "program": "dft", "energy_above_hull_meV_per_atom": 34}, "notes_on_the_results": {"notes": ["By their coarse meshes of k-points, the list's energies can be several meV off.", "The magnetic order is undecided, since the lowest states are too close to rank with confidence. One of them has a net moment of 1.8 μB per formula unit, and the values are for another. Spins are opposed in 1/3 of the Re–Re pairs at 4.06 Å and in none at 4.26 Å. The spins form (101) layers 1.0 to 3.7 Å apart, two up and two down. The pairs that O bridges at over 140° are Re–O–Re at 4.06 Å (180°), 1/3 opposed.", "This is the lowest state found from nine collinear starts. The list's distances and energies, per Re, are from rougher runs with fewer k-points, on the structure relaxed from parallel spins. With the two compared states relaxed and with the full k-points, this state lies 2.7 meV per Re below parallel spins. The order that is lowest in the list has no final run to set against this one, so the pattern of the opposed spins is in doubt.", "In its magnetic order, a distortion strains the crystal by up to 0.3% and shifts atoms by up to 0.02 Å, which is averaged out in the structure that is given.", "The ground state's Fermi level lies about 0.7 eV above a gap of about 2.0 eV, with 4 electrons between them for every 28 atoms.", "The moments vanish in a run with spin–orbit coupling, so the magnetic order that is given may exist only without it."]}}